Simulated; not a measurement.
{"formula": "ThP2O6F2", "space_group": "P-3m1", "property": "band gap", "method": {"name": "HSE06, without phonons or spin–orbit coupling, but for the values that name the coupling", "program": "dft"}, "notes": ["The change that spin–orbit coupling makes to the gap is from HSE06 made self-consistent with it."], "caution": "The crystal's structure or ground state is in some doubt; see the notes after the results.", "structure": {"cell": {"a": 5.881, "c": 5.13}, "sites": [["Th", "1a", 0, 0, 0], ["P", "2d", "1/3", "2/3", 0.3189], ["O", "6i", 0.1901, 0.8099, 0.2415], ["F", "2d", "1/3", "2/3", 0.6228]], "relaxed_in": "r²SCAN+rVV10", "starting_structure": "a calculated one, made by putting other elements into a structure from the Materials Project or the Crystallography Open Database and relaxing it with the learned potential PET-OMat"}, "values": {"band_gap_eV": 6.88, "gap_type": "direct", "valence_top_at": "Γ", "conduction_bottom_at": "Γ", "least_direct_gap_eV": 6.88, "band_gap_with_spin_orbit_eV": 6.88, "least_direct_gap_with_spin_orbit_eV": 6.88}, "ground_state": {"method": "r²SCAN+rVV10", "program": "dft", "energy_above_hull_meV_per_atom": 31, "band_gap_eV": 5.67, "band_gap_with_spin_orbit_eV": 5.68, "magnetic_order": "none"}, "notes_on_the_results": {"notes": ["The remaining notes are on the crystal's structure and ground state.", "The crystal's relaxation moved far from the starting structure."], "on_the_method": {"known_error": "In our tests on 19 crystals other than halides to which it gave over 6 eV, HSE06 missed the measured gap, mostly an edge of absorption, by 0.65 eV on average, and was usually too narrow."}}, "run_times": {"this_property": ["HSE06 single point with band energies (11 atoms, 48 k-points, bands at 1 k-point): 10 s on 16 vCPUs (AMD EPYC).", "HSE06 single point (11 atoms, 36 k-points): 11 s on 16 vCPUs (Intel Xeon).", "HSE06+SOC single point (11 atoms, 36 k-points): 33 s on 16 vCPUs (Intel Xeon).", "Together these used 14 vCPU-minutes."]}}